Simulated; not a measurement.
{"formula": "Zr6Co2In", "space_group": "Immm", "property": "electric field gradients and quadrupole couplings", "method": {"name": "r²SCAN", "program": "dft", "known_error": "In our tests on 74 crystals, none a known magnet or with a U, 83 quadrupole couplings lay typically 10% from the measured ones, but small ones can be far off, and in four salts with nearly degenerate d orbitals Fe's Mössbauer splittings were mostly 1.6 to 3 times too large."}, "notes": ["The gradients are for atoms at rest. Vzz is the tensor's principal value of largest size. A coupling is the size of eQVzz/h, for the isotope's tabulated quadrupole moment Q (Stone, IAEA, INDC(NDS)-0833, 2021). A site's number counts its element's sites in the structure's order.", "Spin–orbit coupling is left out, which can move the gradients at and beside In. In our tests it moved some heavy elements' by next to nothing, and Bi's in Bi₂Se₃ by over half.", "The gradients are those of the magnetic state, whose order, uneven filling of the orbitals or slight distortion can give a site a gradient or an asymmetry that the structure's symmetry forbids. Where it makes a site's atoms differ, the largest is given. An NQR line leaves out the hyperfine field of that order, which would split it.", "The remaining notes are on the crystal's structure and ground state.", "r²SCAN puts the magnetic metals Cr, Fe and Co too low in energy beside many of their compounds, so one that has been made can seem unstable, most of all where that element is among its competing phases.", "r²SCAN can give a metal moments that are too large, or that the real one lacks, and can choose the wrong order."], "caution": "Some of these results are doubtful; see the notes after them.", "values": {"sites": {"Zr1": {"Vzz_1e21_V_per_m2": 6.53, "asymmetry": 0.5, "isotope": "91Zr", "quadrupole_coupling_size_MHz": 27.8, "highest_NQR_line_MHz": 7.98}, "Zr2": {"Vzz_1e21_V_per_m2": 3.54, "asymmetry": 0.53, "isotope": "91Zr", "quadrupole_coupling_size_MHz": 15.1, "highest_NQR_line_MHz": 4.31}, "Zr3": {"Vzz_1e21_V_per_m2": -10.3, "asymmetry": 0.76, "isotope": "91Zr", "quadrupole_coupling_size_MHz": 43.8, "highest_NQR_line_MHz": 12.1}, "Co1": {"Vzz_1e21_V_per_m2": -3.98, "asymmetry": 0.18, "isotope": "59Co", "quadrupole_coupling_size_MHz": 40.4, "highest_NQR_line_MHz": 8.63}, "Co2": {"Vzz_1e21_V_per_m2": 5.42, "asymmetry": 0.42, "isotope": "59Co", "quadrupole_coupling_size_MHz": 55.1, "highest_NQR_line_MHz": 11.6}, "In1": {"Vzz_1e21_V_per_m2": 0.78, "asymmetry": 0.99, "isotope": "115In", "quadrupole_coupling_size_MHz": 14.5, "highest_NQR_line_MHz": 2.21}, "In2": {"Vzz_1e21_V_per_m2": -1.5, "asymmetry": 0.63, "Vzz_axis": "along b (towards a neighbouring Co)", "isotope": "115In", "quadrupole_coupling_size_MHz": 28.0, "highest_NQR_line_MHz": 4.52}}}, "structure": {"cell": {"a": 8.554, "b": 8.73, "c": 9.811}, "sites": [["Zr", "8l", 0, 0.2921, 0.2347], ["Zr", "8m", 0.1923, 0, 0.1742], ["Zr", "8n", 0.3018, 0.316, 0], ["Co", "4g", 0, 0.1526, 0], ["Co", "4i", 0, 0, 0.3718], ["In", "2b", 0, 0.5, 0.5], ["In", "2d", 0.5, 0, 0.5]], "relaxed_in": "r²SCAN", "starting_structure": "a calculated one from the Alexandria database"}, "ground_state": {"method": "r²SCAN", "program": "dft", "energy_above_hull_meV_per_atom": 104, "magnetic_order": "antiferromagnetic"}, "notes_on_the_results": {"notes": ["By Löwdin's projections, In1's p orbital along the axis of Vzz holds 0.96 electrons, and the two across it 0.96 each on average; In2's p orbital along the axis of Vzz holds 0.93 electrons, and the two across it 0.95 each on average. These counts move charge from anions to cations, so they compare only between sites with like neighbours, and to about 0.03 electron. In our tests an imbalance of under 0.2 electron followed the gradient poorly.", "At Zr1, Zr2, Zr3, Co1 and Co2, a coarser mesh of k-points may change the gradient by up to a quarter, or by 0.04 × 10²¹ V/m² where it is small.", "Where the asymmetry is near 1, Vzz's sign and axis say little."]}, "run_times": {"this_property": ["r²SCAN single point with electric field gradients, 2 runs (18 atoms, spin-polarised): 8.2 min (256 k-points) and 10 min (8×8×8 k-mesh) on 16 vCPUs (Intel Xeon).", "r²SCAN single point (18 atoms, 256 k-points, spin-polarised): 6.2 min on 16 vCPUs (Intel Xeon).", "Together these used 6.5 vCPU-hours."]}}